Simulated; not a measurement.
{"formula": "DyVO4", "space_group": "I4_1/amd", "property": "the elastic constants, and the bulk, shear and Young's moduli", "method": {"name": "small strains, starting from the crystal as relaxed in vdW-DF-cx", "program": "VASP 6.6.1", "run_in": "vdW-DF-cx", "as_run": ["VASP strained the relaxed crystal, in vdW-DF-cx."], "in_general": "The cell is strained slightly along each independent direction, its atoms are relaxed, and the elastic constants are read from the stresses, in the ground state's own method and magnetic order. The moduli are Hill's means for a dense polycrystal at 0 K. They say how a perfect crystal gives at first, and nothing of when it yields or breaks. Our DFT code, VASP or ABINIT gives the forces and stresses, and our own scripts fit the constants to them. Outside our DFT code they also relax the atoms, and they correct VASP's stress for its cutoff.", "caveats": ["Our PAW files hold the 4f electrons of Dy in the core, as those of a trivalent ion, so its 4f moments and levels are left out unless a method treats that shell by name."]}, "notes": ["VASP strained the relaxed crystal, in vdW-DF-cx."], "caution": "Some of these results are doubtful; see the notes after them.", "structure": {"origin_choice": 2, "cell": {"a": 7.121, "c": 6.257}, "sites": [["Dy", "4a", 0, 0.75, 0.125], ["V", "4b", 0, 0.25, 0.375], ["O", "16h", 0, 0.0652, 0.2002]], "relaxed_in": "vdW-DF-cx", "starting_structure": "a measured one from the Crystallography Open Database"}, "values": {"bulk_modulus_in_GPa": 141, "shear_modulus_in_GPa": 52, "Young's_modulus_in_GPa": 138}, "notes_on_the_results": {"notes": ["Elastic constants in GPa (atoms relaxed under strains of about 1%, x along a and y in the plane of a and b): C₁₁ = 259, C₁₂ = 50.6, C₁₃ = 86.8, C₃₃ = 319, C₄₄ = 46.5, C₆₆ = 16.6.", "A polycrystal, by Hill's mean: bulk modulus 141 GPa, shear modulus 51.7 GPa, Young's modulus 138 GPa, Poisson's ratio 0.34. The crystal is so anisotropic that the mean is only a rough guide, since Reuss's and Voigt's bounds put the shear modulus between 40.6 and 62.7 GPa."]}, "run_times": {"this_calculation": ["The learned potential PET-OMat, finite-difference Hessian to precondition DFT's relaxation, 4 runs (12 atoms): 9 to 10 s each on 4 vCPUs (Intel Xeon), summing to 37 s.", "VASP, vdW-DF-cx relaxation in a fixed cell for the elastic constants, 4 runs (12 atoms, 5×5×5 k-mesh): from 2.9 min (3 steps) to 15 min (4 steps) on 16 vCPUs, summing to 25 min.", "Together these used 6.6 vCPU-hours."]}}